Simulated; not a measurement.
{"formula": "Mg2Rh5GeB2", "space_group": "P4/mbm", "property": "Seebeck coefficient against doping and temperature", "of": {"carriers": "electrons"}, "method": {"name": "Boltzmann equation at a constant relaxation time, on r²SCAN's bands with spin–orbit coupling", "program": "The DFT code and BoltzTraP2 26.3.1", "known_error": "In our tests on six undoped semimetals at 300 K, it had the wrong sign in four, and missed the measured coefficients by 9 to 177 μV/K. In later tests with the DFT code on ScAs and WSi₂, whose bands overlap by over 1 eV, it had the right signs, and missed their small coefficients by up to 7 μV/K. Our only test on a doped crystal whose bands overlap by over 0.1 eV in r²SCAN was Cu₃SbSe₄, which is really a semiconductor, and there it missed measured coefficients by up to 340 μV/K. Our checks add no k-points between the lines that a note describes, so a value can occasionally be off by several times what they show, above all where many bands cross near an edge, as in a supercell."}, "notes": ["Each mass is that of one parabolic band with as many electrons and the same conductivity or Seebeck coefficient. Those are of the electrons alone, and count the undoped crystal's own among them. The Seebeck mass is null where no such band was found.", "The values without an axis are for grains of all orientations side by side.", "While one sign of carrier conducts, the coefficient depends on how the relaxation time changes with energy, and not on its length. The second set of values has scattering in proportion to the density of states, which in doped crystals missed measurements by more, nearly always falling short, and sometimes had the wrong sign. Among undoped semimetals it had the measured sign in CoSi, NbP, NbAs, TaAs and ScAs, but on r²SCAN's bands not in Fe₂VAl.", "Doping only moves the Fermi level in the static crystal's bands, which is crude at 10²¹ per cm³. Phonon drag and polarons are left out, and whether the crystal can be so doped or so heated isn't calculated."], "caution": "Some of these results are doubtful; see the notes after them.", "structure": {"cell": {"a": 9.331, "c": 2.909}, "sites": [["Mg", "4g", 0.1746, 0.6746, 0], ["Rh", "2c", 0, 0.5, 0.5], ["Rh", "8j", 0.0726, 0.2131, 0.5], ["Ge", "2a", 0, 0, 0], ["B", "4g", 0.375, 0.875, 0]], "relaxed_in": "r²SCAN", "starting_structure": "a measured one from the Crystallography Open Database"}, "values": {"net_doping_per_cm3": [1e+18, 1e+19, 1e+20, 1e+21], "seebeck_coefficient_microvolt_per_K": {"300 K": [22, 22, 22, 9], "600 K": [26, 25, 25, 13], "900 K": [28, 28, 27, 18]}, "seebeck_coefficient_with_scattering_by_density_of_states_microvolt_per_K": {"300 K": [13, 13, 12, 10], "600 K": [26, 26, 25, 21], "900 K": [33, 33, 33, 29]}, "seebeck_coefficient_by_axis_microvolt_per_K": {"a": {"300 K": [18, 18, 18, 2], "600 K": [13, 13, 12, -3], "900 K": [10, 10, 9, -3]}, "c": {"300 K": [27, 27, 27, 16], "600 K": [38, 38, 38, 31], "900 K": [47, 47, 47, 44]}}, "conductivity_over_relaxation_time_1e18_per_ohm_m_s": {"300 K": [150, 150, 150, 130], "600 K": [160, 160, 160, 140], "900 K": [160, 160, 160, 150]}, "conductivity_over_relaxation_time_by_axis_1e18_per_ohm_m_s": {"a": {"300 K": [120, 120, 120, 100], "600 K": [120, 120, 120, 120], "900 K": [130, 130, 130, 130]}, "c": {"300 K": [220, 220, 220, 180], "600 K": [230, 230, 230, 200], "900 K": [240, 240, 240, 210]}}, "undoped_seebeck_coefficient_microvolt_per_K": {"300 K": 22, "600 K": 26, "900 K": 28}, "undoped_seebeck_coefficient_with_scattering_by_density_of_states_microvolt_per_K": {"300 K": 13, "600 K": 26, "900 K": 33}, "undoped_seebeck_coefficient_by_axis_microvolt_per_K": {"a": {"300 K": 18, "600 K": 13, "900 K": 10}, "c": {"300 K": 27, "600 K": 38, "900 K": 47}}, "undoped_conductivity_over_relaxation_time_1e18_per_ohm_m_s": {"300 K": 150, "600 K": 160, "900 K": 160}, "undoped_conductivity_over_relaxation_time_by_axis_1e18_per_ohm_m_s": {"a": {"300 K": 120, "600 K": 120, "900 K": 130}, "c": {"300 K": 220, "600 K": 230, "900 K": 240}}, "undoped_carriers_of_each_sign_per_cm3": {"300 K": 3.9e+21, "600 K": 3.9e+21, "900 K": 4e+21}, "fermi_level_above_the_conduction_band_bottom_eV": {"300 K": [1.23, 1.23, 1.24, 1.3], "600 K": [1.23, 1.23, 1.24, 1.3], "900 K": [1.23, 1.23, 1.24, 1.29]}, "conductivity_mass_in_electron_masses": {"300 K": [1.9, 1.9, 2.0, 2.0], "600 K": [1.9, 1.9, 1.9, 1.9], "900 K": [1.9, 1.9, 1.9, 1.9]}, "seebeck_mass_in_electron_masses": {"300 K": [null, null, null, 0.56], "600 K": [0.44, 0.45, 0.48, 0.87], "900 K": [0.6, 0.6, 0.63, 0.89]}, "overlap_of_these_bands_eV": 1.75}, "ground_state": {"method": "r²SCAN", "program": "dft", "energy_above_hull_meV_per_atom": 0, "magnetic_order": "none"}, "notes_on_the_results": {"notes": ["The undoped crystal's own electrons and holes change the coefficient by 10 μV/K or more up to 10²¹ per cm³ at 300 K, up to 10²¹ at 600 K and up to 10²¹ at 900 K, and the second set's often at heavier doping and lower temperature too. Those values, of which some even have their sign reversed, hang on the overlap, and on giving electrons and holes the same relaxation time. r²SCAN can close a real gap.", "The bands have an overlap of 1.75 eV, against an overlap of 1.66 eV without spin–orbit coupling. A narrow gap or an overlap can change much with the method, and these results with it.", "Within 0.3 eV of their bottom, the conduction bands have minima at a point near k = (0.5, 0.5, 0.12) (2 valleys) and at a point near k = (0, 0, 0.07) (2 valleys, 0.07 eV higher). Here k is in the reciprocal axes of the conventional cell. Valleys with a barrier of under 15 meV between them count as one. Where two bands cross, the interpolation can make the crossing look like a valley.", "The sums count the calculated bands' states within 1.2 eV of the band edges, with BoltzTraP2's limit on the Fermi function's argument (fd._FD_XMAX) set to 60. For the second set, our script finds the mean squared velocity at each energy in bins of 0.005 meV, on up to eight randomly shifted k-meshes.", "BoltzTraP2 interpolated the bands from 1,791 k-points that symmetry leaves distinct, and misses further points in and around the overlap by about 4 meV. The crystal's lattice planes lie up to 9.3 Å apart, so each k-point near a band edge was put on a line of 12 across the zone, at right angles to those planes. As a check, the sums were repeated with lines of half as many, and on a coarser mesh of the interpolated bands, each time with other random shifts. That changes the given tables of Seebeck coefficients and conductivities by 2% or less, with a coefficient's size taken as at least 86 μV/K and at most 500.", "If the real crystal has a gap, even HSE06 may leave it too narrow or closed, since the structure was relaxed without one, which can move the bonds that set it.", "The undoped values hang on the overlap, and the coefficient above all on the assumption that electrons and holes have the same relaxation time.", "No doping that was calculated gives the coefficient the carriers' own sign, so they have no power factor."]}, "run_times": {"this_property": ["r²SCAN+SOC single point with band energies, 6 runs (20 atoms, 224 k-points): from 47 s (bands at 27 k-points) to 90 s (bands at 131 k-points) on 16 vCPUs (AMD EPYC), summing to 7.7 min.", "r²SCAN+SOC single point with band energies, 8 runs (20 atoms, 224 k-points): from 1.8 min (bands at 143 k-points) to 7.3 min (bands at 144 k-points) on 16 vCPUs (Intel Xeon), summing to 26 min.", "BoltzTraP2, band interpolation and Boltzmann transport, 3 runs (20 atoms, 31 bands): from 80 s to 1.8 min (both of those: 1,791 irreducible k-points) on 4 vCPUs, summing to 4.6 min.", "BoltzTraP2, band interpolation and search for valleys (20 atoms, 31 bands, 650 irreducible k-points): 14 s on 4 vCPUs (AMD EPYC).", "Together these used 9.2 vCPU-hours."]}}